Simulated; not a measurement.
{"formula": "TbIrSi", "space_group": "Pnma", "property": "Bader charges", "method": {"name": "r²SCAN, with Bader's analysis of the density", "program": "our DFT code", "known_error": "In our tests on ten compounds of lanthanides with 4f in the core, our DFT code's charge on the lanthanide was 0.03 to 0.08 e higher than VASP's, and no other element's differed by more."}, "notes": ["A Bader charge is not an oxidation state: in a salt it's usually smaller, and in an alloy it also counts how the atoms share the space.", "Our own script averages the atoms' charges, and gives any maximum of the density on a bond between two like atoms of a non-metal or metalloid to those atoms.", "Electrons between the atoms, as in an electride, count as an atom's unless the density has a maximum there.", "The values leave out spin–orbit coupling.", "The remaining notes are on the crystal's structure and ground state.", "Tb is calculated as trivalent, with its 4f electrons held in the core, so their moment and levels are left out. Its PAW file is pslibrary's, regenerated with an added f projector that was set by agreement with VASP.", "The ground state's values with spin–orbit coupling are our DFT code's without it, plus the changes that VASP finds in r²SCAN, since our DFT code can't add it with our PAW files that hold 4f electrons in the core."], "values": {"mean_charges_e": {"Tb": 1.57, "Ir": -1.69, "Si": 0.12}, "mean_basin_volumes_Å3": {"Tb": 15.7, "Ir": 23.5, "Si": 14.7}}, "structure": {"cell": {"a": 6.906, "b": 4.248, "c": 7.348}, "sites": [["Tb", "4c", 0.0031, 0.25, 0.1858], ["Ir", "4c", 0.3459, 0.25, 0.9317], ["Si", "4c", 0.1988, 0.25, 0.6088]], "relaxed_in": "r²SCAN", "starting_structure": "a calculated one from the Materials Project"}, "ground_state": {"method": "r²SCAN", "program": "our DFT code", "energy_above_hull_meV_per_atom": 0, "magnetic_order_without_4f_moments": "none"}, "run_times": {"this_property": ["Our DFT code, r²SCAN single point with Bader charges (12 atoms, 400 k-points): 44 s on 4 vCPUs (AMD EPYC)."]}}